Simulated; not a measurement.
{"material": "amorphous Zr₆₇Mo₂₃Si₁₀", "family": "amorphous metals", "design": {"base": "Zr", "second": "Mo", "second_percent": 23, "third": "Si", "third_percent": 10, "fourth": null, "fourth_percent": 0}, "nominal_atomic_percent": {"Mo": 23.0, "Si": 10.0, "Zr": 67.0}, "method": "One cell of this glass, which learned potentials quenched from the melt and DFT then relaxed. One cell's values scatter about the glass's. So fast a quench leaves more disorder than a real glass has, and the composition may really crystallise or unmix. VASP then calculated the cells in r²SCAN at one k-point, without spin. A cell counts as relaxed if no force is over 0.15 eV/Å. For the moduli, our DFT code relaxed the atoms of this cell further, to a tolerance of 0.01 eV/Å, in r²SCAN at one k-point, at VASP's volume and with spin treated as in VASP. Atoms moved by up to 0.68 Å, so the moduli are of a slightly different structure from the other values'. Our DFT code then relaxed the atoms again under each of six strains, at ±1%. A cell gives no moduli if an atom then moves by over 0.15 Å. One k-point is coarse for a metal, so a finer mesh could move the moduli either way. The moduli are Voigt's averages, an upper bound. Neighbours are counted within the mean of their solid-angle shells, and their means are over the atoms. The mean bond length averages each kind of bond's median. The formation energy is from the elements' crystals and molecules, whose runs had their own cutoff and k-meshes, with no correction.", "check_against_measurements": {"summary": "Against measurements on amorphous metals, this method's mean error, and its root-mean-square error in a change, were: density 3% high and 9% (31 cases); Young's modulus 9% low and 17% (58 cases, and 2 with no value). Over amorphous materials of all sorts, they were 1% high and 2% for 50 bond lengths, and 1% high and 13% for 53 coordination numbers. No formation energy or thermal conductivity was compared. Magnetisations were compared almost only for alloys rich in Fe, Co and Ni. The spins start parallel, so a dilute alloy can keep a moment here and really be no ferromagnet, as Co₄₅Y₅₅ did, with 0.12 T. Moduli for which DFT relaxed the atoms under strain, as here, weren't compared with measurements. In those that were, a learned potential proposed how the atoms shift, which relaxes them less fully, and so gives stiffer values. So this record's method is probably further below measured moduli, on average, than that comparison shows.", "properties": {"density": {"bar": "missed, with an error in a change of 9%, against a bar of 5.5% and 80% for predicting no change", "least_change_taken_as_resolved": "10%"}, "Young's modulus": {"bar": "unchecked", "least_change_taken_as_resolved": "22%"}}}, "atoms_in_the_cell": {"Mo": 23, "Si": 10, "Zr": 67}, "density_g_per_cm3": 6.96, "youngs_modulus_gpa": 78.253, "mean_coordination": 12.46, "mean_bond_length_angstrom": 3.087, "formation_energy_ev_per_atom": -0.06, "bulk_modulus_gpa": 116.414, "shear_modulus_gpa": 28.19, "failures": [], "structure_from_the_learned_potential": {"cubic_cell_side_angstrom": 12.721, "positions_angstrom": {"Mo": [[2.161, 2.849, 9.975], [9.8, 10.191, 2.29], [7.817, 0.536, 6.967], [10.221, 6.206, 9.241], [7.378, 3.328, 2.174], [11.779, 9.857, 0.806], [10.335, 8.743, 7.451], [6.317, 12.043, 5.446], [5.614, 11.604, 2.053], [4.524, 6.548, 1.484], [3.361, 3.648, 5.248], [2.757, 2.247, 0.726], [10.254, 4.072, 10.799], [7.119, 5.715, 1.19], [3.484, 0.071, 1.369], [4.909, 9.82, 6.216], [12.669, 12.708, 10.058], [6.33, 2.148, 8.978], [0.084, 4.775, 0.378], [10.13, 1.581, 6.217], [2.005, 9.271, 4.33], [11.296, 4.591, 7.761], [5.124, 3.974, 0.794]], "Si": [[1.935, 2.262, 6.804], [1.353, 6.992, 11.331], [11.833, 0.974, 4.277], [9.803, 4.073, 5.843], [6.591, 8.002, 5.505], [8.317, 7.896, 8.882], [9.326, 9.306, 12.532], [6.895, 7.445, 3.026], [4.901, 4.141, 10.504], [10.446, 1.446, 10.377]], "Zr": [[8.551, 6.84, 11.473], [0.083, 7.554, 8.794], [0.093, 0.128, 6.542], [6.255, 1.332, 0.576], [4.436, 8.367, 3.658], [12.32, 2.302, 8.489], [2.711, 10.107, 1.418], [9.924, 4.662, 0.791], [8.997, 2.973, 8.478], [12.577, 3.399, 5.262], [11.504, 7.167, 12.177], [5.129, 11.26, 11.799], [5.699, 6.48, 11.496], [10.214, 12.262, 8.37], [10.451, 9.307, 10.012], [3.922, 11.523, 3.996], [12.552, 9.446, 5.98], [0.21, 4.854, 10.19], [2.564, 11.267, 6.498], [7.76, 0.495, 10.416], [7.899, 10.072, 7.17], [4.191, 3.456, 7.987], [1.612, 7.245, 1.388], [9.369, 7.56, 1.844], [7.435, 9.911, 10.542], [5.619, 8.256, 8.495], [1.546, 5.01, 7.284], [2.001, 1.38, 4.03], [3.194, 9.988, 9.385], [10.011, 11.604, 5.138], [2.778, 4.766, 12.134], [2.636, 8.191, 6.946], [9.419, 8.423, 4.892], [0.474, 11.357, 3.583], [7.925, 11.601, 0.608], [4.86, 2.011, 3.231], [8.321, 6.195, 6.763], [7.727, 0.668, 3.428], [12.595, 2.489, 2.064], [12.007, 5.473, 2.771], [7.455, 3.702, 11.553], [2.541, 0.463, 8.757], [4.747, 6.105, 6.438], [6.525, 8.853, 0.76], [12.138, 8.503, 3.11], [11.476, 6.441, 5.925], [10.599, 11.775, 11.76], [6.894, 5.294, 8.999], [4.429, 1.65, 11.066], [10.607, 12.629, 2.122], [7.139, 3.11, 5.733], [1.963, 6.461, 4.503], [2.487, 4.293, 2.554], [8.639, 5.442, 3.812], [0.549, 12.396, 0.773], [7.221, 10.135, 3.732], [3.34, 6.29, 9.405], [3.669, 8.281, 11.953], [0.282, 10.569, 8.623], [0.729, 9.688, 11.538], [4.522, 1.132, 6.248], [5.57, 11.835, 8.453], [9.912, 2.733, 3.463], [5.45, 5.121, 3.695], [2.366, 12.312, 11.49], [9.523, 1.836, 0.276], [0.038, 2.182, 11.754]]}}, "structure_relaxed_by_dft": {"cubic_cell_side_angstrom": 12.707, "positions_angstrom": {"Mo": [[2.212, 2.823, 10.04], [9.746, 10.206, 2.233], [7.808, 0.539, 6.874], [10.212, 6.211, 9.29], [7.419, 3.309, 2.157], [11.838, 9.901, 0.82], [10.278, 8.707, 7.431], [6.252, 11.993, 5.455], [5.632, 11.621, 1.996], [4.497, 6.481, 1.496], [3.398, 3.658, 5.261], [2.741, 2.221, 0.771], [10.348, 4.09, 10.761], [7.114, 5.706, 1.189], [3.451, 0.042, 1.412], [4.906, 9.782, 6.184], [12.7, 12.673, 10.071], [6.365, 2.248, 9.003], [0.049, 4.79, 0.294], [10.144, 1.542, 6.259], [2.021, 9.27, 4.35], [11.285, 4.622, 7.779], [5.1, 4.042, 0.739]], "Si": [[1.884, 2.277, 6.792], [1.409, 6.997, 11.252], [11.859, 1.018, 4.282], [9.748, 4.031, 5.904], [6.582, 8.008, 5.489], [8.262, 7.871, 8.876], [9.299, 9.281, 12.483], [6.951, 7.426, 3.042], [4.934, 4.16, 10.577], [10.386, 1.453, 10.39]], "Zr": [[8.561, 6.81, 11.489], [0.047, 7.53, 8.802], [0.127, 0.096, 6.513], [6.236, 1.397, 0.571], [4.459, 8.33, 3.577], [12.297, 2.28, 8.509], [2.465, 10.026, 1.479], [9.91, 4.643, 0.803], [8.986, 2.949, 8.482], [12.612, 3.481, 5.203], [11.495, 7.122, 12.042], [5.161, 11.272, 11.761], [5.722, 6.548, 11.418], [10.199, 12.305, 8.33], [10.433, 9.351, 9.967], [3.898, 11.47, 3.95], [12.546, 9.329, 6.024], [0.26, 4.829, 10.118], [2.637, 11.204, 6.555], [7.719, 0.438, 10.369], [7.861, 10.127, 7.146], [4.138, 3.374, 8.047], [1.551, 7.195, 1.336], [9.398, 7.537, 1.83], [7.399, 9.921, 10.509], [5.568, 8.258, 8.401], [1.486, 5.017, 7.243], [2.015, 1.38, 3.991], [3.12, 9.888, 9.428], [10.08, 11.526, 5.106], [2.761, 4.78, 12.151], [2.617, 8.136, 6.965], [9.385, 8.375, 4.89], [0.476, 11.36, 3.613], [7.929, 11.624, 0.554], [4.859, 2.036, 3.261], [8.243, 6.189, 6.736], [7.7, 0.692, 3.426], [12.614, 2.595, 2.076], [11.992, 5.549, 2.784], [7.529, 3.719, 11.52], [2.476, 0.421, 8.735], [4.77, 6.035, 6.403], [6.573, 8.822, 0.749], [12.096, 8.623, 3.144], [11.392, 6.415, 5.849], [10.606, 11.785, 11.749], [6.843, 5.295, 8.981], [4.456, 1.619, 11.025], [10.662, 12.627, 2.124], [7.053, 3.102, 5.787], [1.882, 6.566, 4.451], [2.541, 4.321, 2.624], [8.703, 5.406, 3.79], [0.598, 12.46, 0.845], [7.24, 10.128, 3.703], [3.392, 6.229, 9.362], [3.688, 8.287, 11.996], [0.287, 10.566, 8.589], [0.705, 9.658, 11.513], [4.439, 1.113, 6.254], [5.49, 11.802, 8.476], [9.945, 2.719, 3.524], [5.506, 5.12, 3.754], [2.383, 12.237, 11.527], [9.513, 1.819, 0.35], [0.031, 2.161, 11.757]]}}, "run_times": ["tight r²SCAN relaxation in our DFT code, 6 runs (100 atoms): 84 to 222 s each on 16 vCPUs (Intel Xeon).", "r²SCAN relaxations in our DFT code at a strain of each sign, 14 runs (100 atoms): 78 to 344 s each on 16 vCPUs (AMD EPYC, Intel Xeon)."]}